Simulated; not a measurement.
{"formula": "C8H16N4O2", "space_group": "P2_1/c", "property": "refractive index and optical absorption", "method": {"name": "r²SCAN+rVV10 by independent particles, moved to HSE06's gap, without excitons, local fields, phonons or spin–orbit coupling", "program": "dft", "known_error": "In our tests on three crystals of molecules or rare-gas atoms the refractive index was 6 to 9% too high, partly because their relaxed cells are denser than the measured ones."}, "notes": ["The onsets rest on HSE06's gap, which is too narrow in such crystals, and leave out excitons, which lower a real edge and so take back much of that error, or reverse it. In our two tests, that gap lay 0.3 and 0.4 eV above the measured edge of absorption.", "The remaining notes are on the crystal's structure and ground state.", "In a crystal of molecules, the gap in r²SCAN+rVV10 was typically 35 to 45% narrower than by G₀W₀ in our tests."], "structure": {"cell": {"a": 9.67, "b": 6.339, "c": 7.732, "beta": 112.16}, "sites": [["C", "4e", 0.0928, 0.0048, 0.2661], ["C", "4e", 0.2168, 0.1663, 0.339], ["C", "4e", 0.2655, 0.7369, 0.286], ["C", "4e", 0.3936, 0.607, 0.8562], ["H", "4e", -0.0073, 0.0773, 0.1657], ["H", "4e", 0.068, 0.5619, 0.8825], ["H", "4e", 0.1873, 0.213, 0.92], ["H", "4e", 0.2335, 0.245, 0.2209], ["H", "4e", 0.2487, 0.6642, 0.4059], ["H", "4e", 0.2911, 0.6149, 0.2029], ["H", "4e", 0.4145, 0.5365, 0.7377], ["H", "4e", 0.489, 0.2243, 0.9135], ["O", "4e", 0.1326, 0.6608, 0.6683], ["N", "4e", 0.3532, 0.0616, 0.4595], ["N", "4e", 0.4714, 0.2141, 0.5265]], "relaxed_in": "r²SCAN+rVV10", "starting_structure": "a measured one from the Crystallography Open Database"}, "values": {"refractive_index_at_long_wavelengths": 1.65, "electronic_permittivity": 2.74, "refractive_index_at_589_nm": 1.67, "birefringence_at_long_wavelengths": 0.009, "birefringence_at_589_nm": 0.006, "abbe_number": 63, "onset_of_direct_absorption_at_1_per_μm_eV": 6.5, "onset_above_band_gap_eV": 0.36, "onset_of_direct_absorption_at_10_per_μm_eV": 7.0, "direct_absorption_at_589_nm_per_μm": 0, "efficiency_of_an_ideal_solar_cell_0.5_μm_thick_by_direct_absorption_percent": 0.0}, "ground_state": {"method": "r²SCAN+rVV10", "program": "dft", "energy_above_hull_meV_per_atom": 266, "magnetic_order": "none"}, "notes_on_the_results": {"notes": ["Every transition is moved up by 1.18 eV, which makes the least direct gap 6.15 eV, as in HSE06. That is also its band gap.", "The transition across r²SCAN+rVV10's least direct gap, at Γ, is forbidden or nearly so: its Kane energy 2|p|²/m is under 0.01 eV. The first transition at that point whose mean Kane energy is 1 eV or more lies 1.04 eV higher.", "Direct absorption that is under 1 per μm, but can still matter in a thick piece, begins at the least direct gap of 6.15 eV.", "Some polarisation reaches 1 per μm at 6.43 eV, and at 6.84 eV all of them do, a spread of 0.41 eV. The first polarisation lies at 13° from a and the last along b, 90° apart.", "Up to 13 eV, the mean ε₂, smoothed by 0.1 eV, has a peak of 1.8 at 8.0 eV.", "The remaining notes are on the crystal's structure and ground state.", "Another structure of this formula, a measured one (COD 2218069) in space group Pnma, made of separate C₄H₈ON₂ molecules, lies 180 meV per atom below the crystal."]}, "run_times": {"this_property": ["HSE06 single point with band energies (60 atoms, 18 k-points, bands at 6 k-points): 33 s on 16 vCPUs (Intel Xeon).", "r²SCAN+rVV10 single point with independent-particle optics (60 atoms, 36 k-points, 18-point k-mesh for the optics, 203 bands, k·p interpolation between the k-points): 48 s on 16 vCPUs (Intel Xeon).", "r²SCAN+rVV10 single point with independent-particle optics (60 atoms, 36 k-points, 1 k-point for the optics, 88 empty bands): 30 s on 16 vCPUs (Intel Xeon).", "Together these used 30 vCPU-minutes."]}}